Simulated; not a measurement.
{"formula": "V4Mo2O13", "space_group": "P1", "property": "band gap and magnetic moments under pressure", "method": {"name": "r²SCAN+U (U = 1 eV on V and 2.7 eV on Mo), from cells of slightly less and more volume with the shape and atoms relaxed, at 0 K", "program": "dft", "known_error": "In our tests of r²SCAN on nine mostly stiff crystals without moments, the gap's dE/d ln V was on average 1.0 eV from the measured one and its dE/dP 7 meV per GPa, though a soft crystal's error per GPa can be many times that, and those tests say nothing of a magnet's slopes."}, "notes": ["The remaining notes are on the crystal's structure and ground state.", "In our tests on oxides, the gap in r²SCAN with a U missed measured ones by 0.5 eV on average, and was about as often too wide as too narrow.", "r²SCAN+U can choose the wrong magnetic order, or give one to a crystal that really has none."], "caution": "Some of these results are doubtful; see the notes after them.", "values": {"gap_slope_with_pressure_meV_per_GPa": -11.1, "gap_slope_with_log_volume_eV": 0.73, "least_direct_gap_slope_with_log_volume_eV": 1.25, "log_moment_slope_with_log_volume": -0.09, "hydrostatic_bulk_modulus_GPa": 66.3}, "structure": {"cell": {"a": 5.064, "b": 5.226, "c": 9.137, "alpha": 99.43, "beta": 89.63, "gamma": 98.81}, "sites": [["V", "1a", 0, 0, 0], ["V", "1a", 0.1394, 0.7737, 0.6768], ["V", "1a", 0.5086, 0.2395, 0.2517], ["V", "1a", 0.7331, 0.1103, 0.6195], ["Mo", "1a", 0.0408, 0.718, 0.3205], ["Mo", "1a", 0.4609, 0.5124, 0.9103], ["O", "1a", 0.0115, 0.912, 0.5005], ["O", "1a", 0.2089, 0.4558, 0.3297], ["O", "1a", 0.2061, 0.9255, 0.1949], ["O", "1a", 0.2867, 0.321, 0.0391], ["O", "1a", 0.2827, 0.778, 0.8833], ["O", "1a", 0.4775, 0.3031, 0.7445], ["O", "1a", 0.4722, 0.8203, 0.6048], ["O", "1a", 0.602, 0.1795, 0.4139], ["O", "1a", 0.7123, 0.597, 0.2584], ["O", "1a", 0.7369, 0.122, 0.1122], ["O", "1a", 0.7894, 0.6347, 0.9693], ["O", "1a", 0.9353, 0.0217, 0.7832], ["O", "1a", 0.9712, 0.4698, 0.6383]], "relaxed_in": "r²SCAN+U (U = 1 eV on V and 2.7 eV on Mo)", "starting_structure": "a calculated one from the Open Quantum Materials Database"}, "ground_state": {"method": "r²SCAN+U", "program": "dft", "energy_above_hull_meV_per_atom": 101, "band_gap_eV": 0.41, "magnetic_order": "ferromagnetic", "kind_of_order_is_decided_in_this_method": false}, "notes_on_the_results": {"notes": ["With 2% less and more volume (steps of 0.02 in ln V), and the shape and atoms relaxed, in the same magnetic order, the pressure changes by +1.39 and −1.27 GPa, which is a bulk modulus of 66.3 GPa. Each 1% of volume changes a by 0.27%, b by 0.46% and c by 0.28%, and the angles too.", "The r²SCAN+U gap changes by −13 meV when squeezed and by +16 meV when stretched, so dE/d ln V is 0.73 eV and dE/dP is −11.1 meV per GPa.", "The least direct gap changes by −22 meV when squeezed and by +28 meV when stretched, so its dE/d ln V is 1.25 eV and its dE/dP is −18.9 meV per GPa.", "The integral of the spin density's size, which is 0.38 μB per atom, changes by +0.19% when squeezed and by −0.19% when stretched, so d ln m/d ln V is −0.09. The net moment doesn't change.", "A slope of under 1 eV in the volume is within the method's error, so even its sign is unsure.", "The remaining notes are on the crystal's structure and ground state.", "The magnetic order is undecided, since the lowest states are too close to rank with confidence.", "The gap depends on the order: in r²SCAN+U and on the same k-points, another state, with opposed spins and no net moment, has a gap that is 0.16 eV wider."]}, "run_times": {"this_property": ["r²SCAN+U relaxation in a fixed cell, 9 runs (19 atoms, 168 k-points, spin-polarised): from 71 s (2 steps) to 4.3 min (7 steps) on 16 vCPUs (AMD EPYC), summing to 29 min.", "r²SCAN+U single point with band energies, 3 runs (19 atoms, 168 k-points, spin-polarised): from 52 s to 67 s (both of those: bands at 97 k-points) on 16 vCPUs (AMD EPYC), summing to 3.0 min.", "Together these used 8.5 vCPU-hours."]}}